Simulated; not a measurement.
{"property": "capture of carriers at a defect's level", "host": "germanium", "formula": "Ge", "space_group": "Fd-3m", "defect": "B on a site of Ge next to N on a site of Ge", "symbol": "B_Ge–N_Ge", "level": "(-2/-3)", "series": ["Capture at the levels of B_Ge–N_Ge in germanium", "Capture at the (-2/-3) level of B_Ge in germanium, alone and with a neighbouring defect", "Capture at the (-2/-3) level of N_Ge in germanium, alone and with a neighbouring defect"], "method": "Every value is calculated by DFT, and not measured, in our plane-wave PAW DFT code. Each is under its method's name: the screened hybrid HSE06; DD-r²SCAN, which is r²SCAN with a share of 1/ε∞ = 0.065 of unscreened exact exchange; the middle-range hybrid HISS; or plain r²SCAN, whose gap is too narrow. The cell has 216 sites, on the measured lattice (at 298 K, doi:10.1107/S0021889875010965), with a shifted 2×2×2 k-mesh and smooth cutoffs centred on 480 eV (HSE06 and HISS) and 510 eV (DD-r²SCAN and r²SCAN). The defect's runs and the band edges take large frozen cores for Ge. Each charge's start came from a search of many sites, shapes and spins in r²SCAN and HSE06, on an earlier build. HSE06 relaxed those starts. To find two states that a downhill path joins, one charge's structure is then given the other charge and relaxed. Each method relaxed both states at those spins, and followed each along the line through the minima, with closed shells kept unpolarised. Lower electronic states were searched for at both minima's structures, and not at the other points. The points take a looser SCF tolerance than the default, which moved a test's energy by under 0.2 meV. Where the carrier leaves its orbital on the defect, the difference of the two curves is extended as a straight line. Levels have Kumagai and Oba's correction (Phys. Rev. B 89, 195205), and count from that method's own band edges. Cross-sections follow Alkauskas, Yan and Van de Walle (Phys. Rev. B 90, 075202), on each method's anharmonic curves. All take HSE06's electron–phonon coupling with the bands within 26 meV of the edge, uncorrected for the cell's charge, and a point charge's Sommerfeld factor at HSE06's harmonic mean mass. That analysis is by our own code. There is no spin–orbit coupling, dispersion term, vibrational entropy or narrowing of the gap by vibrations.", "lab_check": {"result": "This kind missed most of the marks that were set before it was compared with measurements. Only its levels passed. The figures are HSE06's, mostly for Si, Ge and GaN, and no gate oxide or silicon nitride was checked.", "levels": "Passed in HSE06 and DD-r²SCAN, and missed in the other two. 55 of 57 were found, and missed by 0.13 eV on average (10% of the gap), and by up to 0.67. DD-r²SCAN's missed by 0.13, HISS's by 0.18 and r²SCAN's by 0.28. Differences within a host missed by 0.14 eV, which is 90% of their mean size, though those over 0.2 eV had the right sign in 93% of pairs. The only three in oxides (Ga₂O₃ and ZnO) were all about 0.4 eV too shallow (34 to 71% of their depth). HSE06's gaps of GaN and AlN are 8% too narrow, and the other hybrids' 5 to 16% too wide. Oxides' gaps may be further off.", "relaxation_energies": "Missed. 20 were too large by 0.17 eV on average (53% of the measured mean), as an offset and not a factor, and the other hybrids' were larger still. In GaN about 0.07 eV of that comes from how the measured ones are defined. Changes within a host were good to 28%, and those over 0.1 eV had the right sign in 96% of pairs. Ten phonon energies were 37% too low, largely as they leave out the ions beyond the cell.", "light": "Missed. All 16 energies were too low, by 0.45 eV on average (17%; DD-r²SCAN's missed by 12% and HISS's by 11%) and by up to 1.3 in ZnO, though changes over 0.2 eV within a host all had the right sign. Ten widths in GaN were within 11% on average, but their order was unreliable.", "cross_sections": "Missed badly. 30 of 44 got a value. The 16 that release under three times their relaxation energy were off by a median factor of 10, and by up to 10⁵. The other 14 were off by a median factor of about 6,000, and by up to 10¹⁰ or more, nearly all too low, as were all 7 at attractive centres.", "barriers": "Missed. The cross-sections' own had a value for only 11, which missed by 0.02 eV on average, or as much as their size. Of the 16 classical barriers on the curves, 8 were under 0.1 eV, and the rest were 0.12 to 2.3 eV. So a high barrier or a small cross-section here doesn't show that the real capture is slow."}, "known_error": "A random sample, of 69 levels of 25 defects, was repeated in HSE06 in a cell about twice as large, at one k-point. In gaps over 2 eV the levels moved by 0.3% of the gap on average, the relaxation energies by 1.5% of their mean and the barriers by 5% of theirs. In narrower gaps those were 1.3%, 7% and 27%, the last mostly in a few cases. Cross-sections typically moved under twofold, but at worst by over 10⁵ (in Ge). By the later, fuller set of those repeats, about one in nine distances between the minima, and one in seven Huang–Rhys factors, moved by 10% or more. Searching 26 crossings in all coordinates changed their barriers by about 20% of their mean, and lowered 5 by over 0.1 eV. In a small cell, VASP's HSE06 repeated 172 sums of the two relaxation energies to 0.3% of their mean in the wider gaps, and to 0.5% in the narrower. In one more it ended in another electronic state, and was 55% higher. A barrier that rests on an extended curve is rough. Searching 61 defects again, with three times the random moves, found a lower state at 7 of their 183 stable charges (4%).", "definitions": "Q is the mass-weighted distance along the straight line from the higher charge's minimum (x = 0) to the lower's (x = 1). A charge's relaxation energy is its energy at the other's structure above its own minimum. Its phonon energy is from the cell's curvature along Q about that minimum, and its Huang–Rhys factor counts the phonons in its relaxation. A barrier on the curves is the least classical energy at which the two states meet, with the carrier at its band's edge. Tunnelling or a crossing off the line can make a real activation energy far lower, and a repulsive centre's field adds to it. Marcus's is (released − λ)²/4λ, for the mean relaxation energy λ, where the two are within twofold. A capture is inverted if it releases more than the final charge's relaxation energy. Light's energies are vertical ones, between the level and that band's edge. They're given where they lie in the gap and both charges keep the carrier on the defect, and don't show that it glows. A width is at half height, for a Gaussian. It takes one vibration along the line for all those in the cell, and so is narrower than they would give wherever soft and stiff ones both take part. A cross-section is for direct capture by many phonons alone, into one final structure, and is the coefficient over √(3kT/m), with the density-of-states mass. It leaves out capture through excited or hydrogen-like states, other vibrations, Auger capture and light, so a real one can be far larger. The carrier is taken to be in its band, though many oxides trap holes by themselves. A host's atom between the sites, with an empty site beside it, has sometimes just swung aside by about 1 Å, with its bonds whole. A small v is a vacancy.", "notes_with_values_in_HSE06_unless_they_name_another_method": ["Some of these results are doubtful; see the notes after them."], "band_gap_eV": {"HSE06": 0.79, "DD-r²SCAN": 0.7, "HISS": 1.06, "r²SCAN": 0.45}, "level_above_valence_band_eV": {"HSE06": 0.65, "DD-r²SCAN": 0.61, "HISS": 0.85, "r²SCAN": 0.46}, "distance_between_the_minima_u½Å": {"HSE06": 2.84, "DD-r²SCAN": 2.51, "HISS": 2.46, "r²SCAN": 2.28}, "longest_move_of_an_atom_Å": {"HSE06": 0.36, "DD-r²SCAN": 0.31, "HISS": 0.32, "r²SCAN": 0.28}, "states": [{"charge": -2, "net_spin_μB": 2, "structure_in_HSE06": "One N lies 0.90 Å from a 4-fold site of Ge, with 1 B at 1.31 Å and 1 Ge at 1.82 Å. One B lies 0.54 Å from a 4-fold site of Ge, with 1 N at 1.31 Å and 2 Ge at 2.12 Å. A 4-fold site of Ge is empty, 2.68 Å from the N and 2.85 Å from the B. Those two atoms are 1.31 Å apart.", "relaxation_energy_eV": {"HSE06": 0.2, "DD-r²SCAN": 0.16, "HISS": 0.22, "r²SCAN": 0.07}, "phonon_energy_meV": {"HSE06": 15, "DD-r²SCAN": 15, "HISS": 18, "r²SCAN": 13}, "Huang_Rhys_factor": {"HSE06": 13.0, "DD-r²SCAN": 10.0, "HISS": 12.0, "r²SCAN": 5.5}}, {"charge": -3, "net_spin_μB": 1, "structure_in_HSE06": "One N lies between the sites, with 1 B at 1.33 Å and 1 Ge at 1.79 Å. One B lies 0.42 Å from a 4-fold site of Ge, with 1 N at 1.33 Å and 2 Ge at 2.09 to 2.13 Å. A 4-fold site of Ge is empty, 2.56 Å from the N and 2.75 Å from the B. Those two atoms are 1.33 Å apart.", "relaxation_is_a_rough_one_from_an_extended_curve_in": "r²SCAN", "relaxation_energy_eV": {"HSE06": 0.13, "DD-r²SCAN": 0.11, "HISS": 0.14, "r²SCAN": 0.07}, "phonon_energy_meV": {"HSE06": 13, "DD-r²SCAN": 13, "HISS": 14, "r²SCAN": 13}, "Huang_Rhys_factor": {"HSE06": 10.0, "DD-r²SCAN": 8.5, "HISS": 9.5, "r²SCAN": 5.5}}], "electron_capture": {"reaction": "B_Ge–N_Ge(-2) + e⁻ → B_Ge–N_Ge(-3)", "centre": "repulsive", "energy_released_eV": {"HSE06": 0.15, "DD-r²SCAN": 0.1, "HISS": 0.21, "r²SCAN": -0.01}, "barrier_rests_on_an_extended_curve_in": "HSE06", "barrier_on_the_curves_eV": {"HSE06": 0.0, "DD-r²SCAN": 0.0, "HISS": 0.03, "r²SCAN": 0.03}, "Marcus's_barrier_eV": {"HSE06": 0.0, "DD-r²SCAN": 0.0, "HISS": 0.0, "r²SCAN": 0.02}, "emitted_light_eV": {"HISS": 0.07}, "absorbed_light_that_frees_the_carrier_eV": {"HSE06": 0.35, "DD-r²SCAN": 0.25, "HISS": 0.43, "r²SCAN": 0.06}, "direct_multiphonon_cross_section_at_300_K_cm²": {"HSE06": 5.3e-16, "DD-r²SCAN": 3.5e-16, "HISS": 3e-16}, "its_range_among_the_hybrids_in_decades": 0.2, "in_HSE06": {"coupling_eV_per_u½Å": 0.012, "coupling_taken_at": "B_Ge–N_Ge(-3)", "Sommerfeld_factor_at_300_K": 0.033, "coefficient_at_300_K_cm³_per_s": 1.3e-08, "cross_section_cm²": {"150 K": 2.7e-16, "450 K": 6.5e-16}, "its_activation_energy_near_300_K_eV": 0.02}}, "hole_capture": {"reaction": "B_Ge–N_Ge(-3) + h⁺ → B_Ge–N_Ge(-2)", "centre": "attractive", "energy_released_eV": {"HSE06": 0.65, "DD-r²SCAN": 0.61, "HISS": 0.85, "r²SCAN": 0.46}, "barrier_rests_on_an_extended_curve_in": "HSE06, DD-r²SCAN, HISS and r²SCAN", "barrier_on_the_curves_eV": {"HSE06": 0.3, "DD-r²SCAN": "0.4 to 0.8, by where the extension begins", "HISS": 0.48, "r²SCAN": 0.94}, "Marcus's_barrier_eV": {"HSE06": 0.34, "DD-r²SCAN": 0.42, "HISS": 0.64, "r²SCAN": 0.52}, "emitted_light_eV": {"HSE06": 0.44, "DD-r²SCAN": 0.45, "HISS": 0.63, "r²SCAN": 0.38}, "its_width_at_0_K_eV": {"HSE06": 0.13, "HISS": 0.15, "r²SCAN": 0.06}, "absorbed_light_that_frees_the_carrier_eV": {"HSE06": 0.78, "HISS": 0.99}, "doubts_on_the_cross_section": "In HSE06 the capture releases over three times its relaxation energy, where one vibration gives far too little, and other routes usually take over. With the coupling at B_Ge–N_Ge(-3) instead, HSE06 gives 5.2e-17 cm². An attractive centre often captures much faster through its hydrogen-like states.", "direct_multiphonon_cross_section_at_300_K_cm²": {"HSE06": 1.3e-18, "HISS": 8.7e-21}, "its_range_among_the_hybrids_in_decades": 2.2, "in_HSE06": {"coupling_eV_per_u½Å": 0.0033, "coupling_taken_at": "B_Ge–N_Ge(-2)", "Sommerfeld_factor_at_300_K": 8.8, "coefficient_at_300_K_cm³_per_s": 2.5e-11, "cross_section_cm²": {"150 K": 1.5e-20, "450 K": 1.2e-17}, "its_activation_energy_near_300_K_eV": 0.16}}, "agreement_between_methods": {"the_level_lies": {"in the gap's upper half": "HSE06, DD-r²SCAN and HISS", "outside the gap": "r²SCAN"}, "the_lower_barrier_on_the_curves_is": {"the electron's": "HSE06, HISS and r²SCAN"}, "the_electron's_capture_is": {"inverted": "HSE06 and HISS", "not inverted": "DD-r²SCAN and r²SCAN"}, "the_hole's_capture_is": {"inverted": "HSE06, DD-r²SCAN, HISS and r²SCAN"}, "range_of_λ_among_the_hybrids_as_percent_of_its_mean": 28}, "atoms_in_HSE06": {"orbital_that_takes_the_carrier": "By Löwdin's projections at x = 0.5 and one k-point, which can make like atoms differ, it has 38% on N1 (mostly p), 12% on Ge5 (mostly p) and 11% on Ge6 (mostly p), and 9% on the half of the atoms that is furthest from the defect.", "bonds_and_near_distances_that_change_most_Å_from_-2_to_-3": ["Ge1–N1 1.820 → 1.787", "Ge6–B1 2.121 → 2.094", "Ge1–Ge7 2.435 → 2.417", "Ge10–Ge12 2.442 → 2.424", "Ge1–Ge9 2.457 → 2.474", "Ge3–Ge11 2.492 → 2.509"], "columns": "atom | place at x = 0, in Å from the defect's middle | move to x = 1, in Å | moments at x = 0 and 1, in μB", "nearest_atoms": ["N1 | -0.72 0.73 -0.16 | 0.30 0.14 -0.15 | 0.44 0.01", "B1 | -0.38 0.38 1.05 | 0.08 0.03 -0.13 | 0.03 0.00", "Ge1 | -1.83 1.83 -1.10 | 0.08 -0.07 -0.01 | 0.03 0.00", "Ge2 | 0.01 -2.19 -2.15 | -0.01 0.02 0.00 | 0.16 0.15", "Ge3 | 2.19 -0.01 -2.15 | -0.04 0.02 0.02 | 0.16 0.16", "Ge4 | 2.24 -2.24 0.29 | 0.01 0.01 0.01 | 0.02 0.02", "Ge5 | -1.60 -1.07 2.01 | 0.04 0.08 -0.09 | 0.10 0.00", "Ge6 | 1.07 1.60 2.01 | 0.02 -0.06 0.01 | 0.10 0.00", "Ge7 | -0.29 3.18 -2.42 | -0.05 0.03 -0.02 | 0.03 0.00", "Ge8 | -3.18 0.29 -2.42 | -0.01 0.00 0.01 | 0.03 0.00", "Ge9 | -3.15 3.15 0.50 | 0.04 -0.05 -0.02 | 0.00 0.00", "Ge10 | 2.57 0.25 3.38 | 0.03 0.02 0.05 | 0.03 0.00", "Ge11 | 3.85 -1.08 -3.67 | -0.02 0.01 0.02 | 0.02 0.03", "Ge12 | 3.94 1.71 4.77 | 0.03 0.00 0.03 | 0.01 0.00"]}, "curves_in_HSE06": {"columns": "x | Q in u½Å | the cell's energy in eV above its own minimum, of B_Ge–N_Ge(-2) | of B_Ge–N_Ge(-3). Brackets mark a point that the curve leaves out, as one charge's electrons are changing their state there or before it, and a dash one that wasn't obtained.", "points": ["-2.82 | -7.99 | 2.580 | –", "-2.13 | -6.04 | 1.412 | –", "-1.48 | -4.21 | 0.637 | –", "-0.80 | -2.28 | 0.167 | (0.294)", "0.00 | 0.00 | 0.000 | 0.130", "0.25 | 0.71 | 0.014 | 0.076", "0.50 | 1.42 | 0.054 | 0.035", "0.75 | 2.13 | 0.118 | 0.009", "1.00 | 2.84 | 0.204 | 0.000", "1.83 | 5.20 | (0.395) | 0.144", "2.62 | 7.44 | – | 0.681", "3.21 | 9.12 | – | 1.419", "3.87 | 10.98 | – | 2.584"]}, "host_crystal": {"primitive_cell_Å": ["0.0000 2.8289 -2.8289", "-2.8285 -2.8288 0.0000", "0.0000 2.8289 2.8289"], "supercell_matrix": [[3, 6, 3], [3, 0, 3], [3, 0, -3]], "nearest_image_Å": 17, "means_over_directions_in_HSE06": {"optical_permittivity": 15.36, "static_permittivity": 15.4}, "masses_of_one_band_and_valley_in_HSE06": {"electron": {"density_of_states": 0.21, "harmonic_mean": 0.12}, "hole": {"density_of_states": 0.39, "harmonic_mean": 0.077}}}, "notes_on_the_results": {"notes_with_values_in_HSE06_unless_they_name_another_method": ["B_Ge–N_Ge(-2) is never the lowest charge (a negative U), by at least 0.06 eV: -1 and -3 are equal at 0.71 eV from the valence band's edge.", "B_Ge–N_Ge(-2) has parallel spins that are shared among several atoms, which a hybrid's single determinant may favour too much.", "In the search for starts B_Ge–N_Ge(-2) had another spin within 0.1 eV, so its spin is undecided.", "In r²SCAN the search's lowest B_Ge–N_Ge(-2) had a net spin of 0 μB, but that method's values here are at HSE06's spin.", "At the other charge's structure B_Ge–N_Ge(-2) has a lower electronic state than the one whose values are given: by 0.10 eV in HSE06 (net spin 0 μB) and 0.06 eV in r²SCAN (net spin 0 μB).", "In B_Ge–N_Ge(-3), N has left its site.", "In the search for starts this pair at -2 and -3 lay above its separated parts at every Fermi level, so there it isn't bound, and would last only while they can't move.", "In DD-r²SCAN the range of the hole's barrier includes an extension from a point at which two orbitals seem to mix, which tends to be too high.", "In DD-r²SCAN the carrier changes its orbital on the defect between the minima. The curves keep to one orbital, so barriers beyond that change are less sure.", "In r²SCAN an atom ended over 0.25 Å from its start, so the values are for another structure than HSE06's.", "In r²SCAN the level lies outside the gap, so one of the two charges would give up its carrier to a band."]}, "run_times": ["HSE06 relaxation and search for lower electronic states in our DFT code, 3 runs (216 atoms): 77 to 110 s each on one H100.", "HSE06 in our DFT code: both charges' relaxations, the points of both curves, and the searches for lower electronic states (216 atoms): 704 s on one H100.", "HSE06 relaxation of the perfect supercell, and band edges in the primitive cell, in our DFT code (216 atoms): 23 s on one H200.", "HSE06 electron–phonon couplings with the band edges in our DFT code (216 atoms): 668 s on one H100.", "DD-r²SCAN in our DFT code: both charges' relaxations, the points of both curves, and the searches for lower electronic states (216 atoms): 1,143 s on one H100.", "DD-r²SCAN relaxation of the perfect supercell, and band edges in the primitive cell, in our DFT code (216 atoms): 24 s on one H200.", "HISS in our DFT code: both charges' relaxations, the points of both curves, and the searches for lower electronic states (216 atoms): 985 s on one H100.", "HISS relaxation of the perfect supercell, and band edges in the primitive cell, in our DFT code (216 atoms): 38 s on one H200.", "r²SCAN in our DFT code: both charges' relaxations, the points of both curves, and the searches for lower electronic states (216 atoms): 8,064 s on 32 vCPUs (AMD EPYC 9755).", "r²SCAN relaxation of the perfect supercell, and band edges in the primitive cell, in our DFT code (216 atoms): 76 s on 32 vCPUs (AMD EPYC)."]}